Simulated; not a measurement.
{"formula": "InRhCl6", "space_group": "C2", "property": "orbital make-up of the electronic states", "method": {"name": "r²SCAN+rVV10, with Löwdin's projections of the states", "program": "our DFT code", "known_error": "In our tests on 61 crystals, our DFT code and VASP agreed within 0.05 eV on a centre and 1 point on a share nine times in ten, but another choice of orbitals often changes a share by 10 to 60% of itself, and typically moves a centre by 0.1 eV, or by 0.3 for an early metal's d and 0.7 for a metal's p."}, "notes": ["Our DFT code projects the states on free atoms' orbitals, made orthogonal by Löwdin's method, and our own script averages over energy, so counts and shares are approximate.", "A shell's centre is the mean energy of the middle 80% of its filled states, over all its element's atoms, and its marks are the means around their 10% and 90% points. Its count includes its share of the bonds, so a formally empty shell has one too.", "Energies are from the valence-band top, and states are counted down to −12 eV, or −17 for In 5s, In 5p and Cl 3p. A shell may have gaps between its marks, so its centre is a mean and needn't be a level. Weight in a distant band can pull a mark far out, and the centre too.", "The shares of the highest filled and the lowest empty state are means over any states that are degenerate with them. Those within 0.3 eV can differ, since a flatter band nearby can outweigh that state.", "The rest of the states lies in shells that aren't named, such as most elements' outer s, or in no orbital, as between the atoms. Most metals' empty p shells aren't projected on, so their neighbours' counts and shares take in part of that weight.", "These states are calculated without spin–orbit coupling, which would split In 5p.", "The remaining notes are on the crystal's structure and ground state.", "In our tests on compounds of Rh, Ir, Pd, Pt or Au with oxygen or a halogen, the gap in r²SCAN+rVV10 was typically 30 to 50% narrower than HSE06's, which may itself be too wide."], "structure": {"cell": {"a": 6.221, "b": 10.74, "c": 6.108, "beta": 109.3}, "sites": [["In", "2a", 0, 0, 0], ["Rh", "2a", 0, 0.3333, 0], ["Cl", "4c", 0.2245, 0.178, 0.239], ["Cl", "4c", 0.232, 0.3358, 0.7659], ["Cl", "4c", 0.2342, 0.4859, 0.2371]], "relaxed_in": "r²SCAN+rVV10", "starting_structure": "a calculated one from the Open Quantum Materials Database"}, "values": {"filled_shells": {"In 5s": {"electrons_per_atom": 0.9, "centre_eV": -6.69, "lower_mark_eV": -15.4, "upper_mark_eV": -2.5}, "In 5p": {"electrons_per_atom": 1.4, "centre_eV": null, "lower_mark_eV": null, "upper_mark_eV": -2.1}, "Rh 4d": {"electrons_per_atom": 7.6, "centre_eV": -2.09, "lower_mark_eV": -4.6, "upper_mark_eV": -0.2}, "Cl 3p": {"electrons_per_atom": 5.3, "centre_eV": -2.64, "lower_mark_eV": -4.7, "upper_mark_eV": -0.9}}, "shares_within_0.3_eV_of_the_valence_band_top_percent": {"Rh 4d": 56, "Cl 3p": 43, "In 5p": 1, "the rest": 1}, "shares_within_0.3_eV_of_the_conduction_band_bottom_percent": {"Rh 4d": 51, "Cl 3p": 43, "In 5p": 1, "the rest": 5}, "shares_of_the_highest_filled_state_percent": {"Rh 4d": 51, "Cl 3p": 48, "the rest": 1}, "shares_of_the_lowest_empty_state_percent": {"Rh 4d": 53, "Cl 3p": 39, "In 5p": 2, "the rest": 6}}, "ground_state": {"method": "r²SCAN+rVV10", "program": "our DFT code", "energy_above_hull_meV_per_atom": 0, "magnetic_order": "none"}, "notes_on_the_results": {"notes": ["Part of In 5p lies far down, among the s bands, which pull its lower mark down to −15.2 eV, and can pull its centre too, which comes out at −8.31 eV, so neither is given as a value."]}, "run_times": {"this_property": ["Our DFT code, r²SCAN+rVV10 single point with density of states (8 atoms, 5×5×5 k-mesh, 1,210-point k-mesh for the density of states): 39 s on 16 vCPUs (Intel Xeon)."]}}